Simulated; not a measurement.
{"formula": "KBa4Sb3O", "space_group": "I4/mcm", "property": "electronic permittivity and Born charges", "method": {"name": "HSE06 perturbation theory, with the ions held, on the structure from r²SCAN+rVV10", "program": "dft", "known_error": "In our tests of HSE06 on 19 crystals without moments, the electronic permittivity was typically 2% from the measured one, and at worst 35% too low."}, "notes": ["The indices and the reflectance, at normal incidence, hold well below the gap and above the vibrations, and the polarisability is by Clausius and Mossotti's relation. A single permittivity is a mean over directions, and the single index and the reflectance follow from the mean electronic permittivity. The principal indices are listed lowest first, and the birefringence is their spread.", "Tensors have x along a and y in the plane of a and b, and a Born tensor is that of the atom at its site's listed position, with a row for each direction of the field. An element's sites are numbered in the structure's order.", "The structure's stability wasn't tested in HSE06.", "The values leave out spin–orbit coupling.", "The remaining notes are on the crystal's structure and ground state.", "The gap in r²SCAN+rVV10 is typically 20 to 30% too narrow, by our tests."], "caution": "Some of these results are doubtful; see the notes after them.", "values": {"electronic_permittivity": 6.75, "refractive_index": 2.6, "principal_refractive_indices": [2.579, 2.608, 2.608], "birefringence": 0.029, "reflectance_below_the_gap": 0.197, "electronic_polarisability_Å3_per_formula_unit": 50.7, "electronic_permittivity_tensor": [[6.8, 0, 0], [0, 6.8, 0], [0, 0, 6.65]], "born_charges_e": [{"site": "K", "mean": 1.09, "tensor": [[1.06, -0.26, 0], [0.26, 1.06, 0], [0, 0, 1.14]]}, {"site": "Ba", "mean": 2.41, "tensor": [[2.32, 0.38, -0.29], [0.38, 2.32, -0.29], [-0.11, -0.11, 2.58]]}, {"site": "Sb1", "mean": -3.04, "tensor": [[-3.17, 0, 0], [0, -3.17, 0], [0, 0, -2.78]]}, {"site": "Sb2", "mean": -2.22, "tensor": [[-2.12, 0.09, 0], [0.09, -2.12, 0], [0, 0, -2.42]]}, {"site": "O", "mean": -3.25, "tensor": [[-2.94, 0, 0], [0, -2.94, 0], [0, 0, -3.86]]}]}, "structure": {"cell": {"a": 8.839, "c": 16.552}, "sites": [["K", "4c", 0, 0, 0], ["Ba", "16l", 0.159, 0.659, 0.1546], ["Sb", "4a", 0, 0, 0.25], ["Sb", "8h", 0.3843, 0.8843, 0], ["O", "4b", 0, 0.5, 0.25]], "relaxed_in": "r²SCAN+rVV10", "starting_structure": "a calculated one from the Materials Project"}, "ground_state": {"method": "r²SCAN+rVV10", "program": "dft", "energy_above_hull_meV_per_atom": 0, "magnetic_order": "none"}, "notes_on_the_results": {"notes": ["Those differ slightly, which adds to the error of any difference between the runs, and can by itself fail a check.", "The field's k-mesh was a little too coarse. So HSE06's response is corrected by two thirds of the change that r²SCAN shows from that mesh to a converged one, since HSE06's electronic permittivity changed by about that share in our tests. Uncorrected, the mean electronic permittivity is 6.63.", "Where the gap without exact exchange is narrow or closed, as it is here, HSE06's electronic permittivity can be far off."]}, "run_times": {"this_property": ["HSE06 single point (18 atoms, 16 k-points): 31 s on 16 vCPUs (AMD EPYC).", "HSE06 DFPT permittivity and Born charges with their ground state (18 atoms, 16 k-points): 20 min on 32 vCPUs (AMD EPYC).", "r²SCAN DFPT permittivity and Born charges with their ground state (18 atoms, 16 k-points): 1.9 min on 16 vCPUs (AMD EPYC).", "r²SCAN DFPT permittivity and Born charges with their ground state (18 atoms, 36 k-points, further k-points of its own for the field's response): 35 s on 16 vCPUs (AMD EPYC).", "Together these used 11 vCPU-hours."]}}